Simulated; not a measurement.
{"formula": "Ca2B2O5", "space_group": "P-1", "property": "relaxed structure and formation energy", "method": {"name": "r²SCAN", "program": "dft", "known_error": "On oxides and halides in our tests, it missed measured formation enthalpies by 0.07 eV per atom and volumes by 1% on average. Its competing phases and elements may have used any of our builds. Put on one zero, their energies agreed within 0.13 meV per atom in nine of ten, but about one magnetic run in fifty ended in another state."}, "notes": ["A learned potential took the relaxation's first steps, and DFT finished it. No distortion of lower symmetry was looked for, except any that an order of spins or orbitals brings, so the crystal may be unstable against one.", "The hull is built from a list of measured and predicted phases of these elements, in the same method. Most of those were relaxed by a learned potential and then loosely by DFT, which in a few left the potential's cell as it was.", "A label such as O1 counts that element's sites, in the structure's order.", "The formation energy is relative to fcc Ca, α-rhombohedral B and O₂ molecules.", "The gap in r²SCAN is typically 20 to 30% too narrow, by our tests."], "caution": "Some of these results are doubtful; see the notes after them.", "structure": {"cell": {"a": 3.582, "b": 5.232, "c": 6.304, "alpha": 67.78, "beta": 85.99, "gamma": 88.77}, "sites": [["Ca", "2i", 0.2428, 0.747, 0.7437], ["B", "2i", 0.1899, 0.8126, 0.1875], ["O", "1a", 0, 0, 0], ["O", "2i", 0.26, 0.5614, 0.1798], ["O", "2i", 0.2763, 0.9126, 0.3468]], "relaxed_in": "r²SCAN", "before_relaxation": {"source": "a calculated one from the Alexandria database", "space_group": "P-1", "cell": {"a": 3.632, "b": 5.269, "c": 6.367, "alpha": 67.87, "beta": 86.31, "gamma": 88.77}, "sites": [["Ca", "2i", 0.2457, 0.7457, 0.7424], ["B", "2i", 0.1884, 0.813, 0.1874], ["O", "1a", 0, 0, 0], ["O", "2i", 0.2574, 0.561, 0.1805], ["O", "2i", 0.2739, 0.9127, 0.3469]]}}, "values": {"formation_energy_eV_per_atom": -3.036, "energy_above_hull_meV_per_atom": 30, "cohesive_energy_eV_per_atom": 6.45, "band_gap_eV": 5.37, "gap_is_direct": false, "least_direct_gap_eV": 5.62, "density_g_per_cm3": 2.77, "volume_Å3_per_atom": 12.13, "magnetic_order": "none", "dimensions_of_bonding": 3, "is_polar": false, "nearest_neighbours_Å": {"B–O": 1.35, "Ca–O": 2.31}, "neighbours": {"Ca": "7 O at 2.31 to 2.55 Å", "B": "3 O (2 at 1.35 and 1 at 1.42 Å)", "O1": "2 B at 1.42 Å (180° apart) and 2 Ca at 2.55 Å", "O2": "1 B at 1.35 Å and 3 Ca (1 at 2.33, 1 at 2.34 and 1 at 2.55 Å)", "O3": "1 B at 1.35 Å and 3 Ca (1 at 2.31, 1 at 2.39 and 1 at 2.49 Å)"}, "shortest_distances_of_other_pairs_Å": {"Ca–Ca": 3.58}, "lowest_mixture_of_other_formulas": [{"formula": "Ca3(BO3)2", "space_group": "R-3c", "share_of_atoms": 0.611, "formation_energy_eV_per_atom": -3.146, "structure_is_from": "the Materials Project"}, {"formula": "CaB2O4", "space_group": "Pccn", "share_of_atoms": 0.389, "formation_energy_eV_per_atom": -2.935, "structure_is_from": "the Materials Project"}], "energy_above_that_mixture_meV_per_atom": 28}, "measured": ["Measured on Ca2B2O5 (P21/c): density 2.85 g/cm³.", "Measured on Ca2B2O5 (P21/c): formation enthalpy -2734.4 kJ/mol (298 K).", "Measured on Ca2B2O5 (P21/c): formation enthalpy -2734.4 kJ/mol, or -3.1489 eV/atom (298 K).", "Measured on Ca2B2O5 (phase not stated): formation enthalpy -651.6 kcal/mol (298 K).", "Measured on Ca2B2O5 (P21/c): volume 11.91 Å³/atom (293 K, diffraction)."], "notes_on_the_results": {"notes": ["Through its 7 O, Ca shares edges with 6 Ca and 2 B, and corners with 1 Ca and 4 B. Through its 3 O, B shares edges with 2 Ca, and corners with 4 Ca and 1 B (B–O–B 180°).", "The crystal lies 30 meV per atom above another structure of this formula, a measured one (COD 9017592) in space group P2_1/c. That structure has a formation energy of −3.066 eV per atom and 12.0 Å³ per atom, and is listed with 36 atoms in its primitive cell. On its own mesh of k-points, that structure's gap is 5.4 eV in r²SCAN.", "No moments survive from a start with parallel spins.", "The band gap is indirect, from a point near k = (0.03, −0.24, 0.33) to Γ. The least direct gap lies at Γ. Here k is in the reciprocal axes of the conventional cell."]}, "run_times": {"relaxation_and_ground_state": ["The learned potential PET-MAD, first guess at the structure, which DFT may not use (9 atoms): 11 s on 4 vCPUs (AMD EPYC).", "r²SCAN single point (9 atoms, 96 k-points, spin-polarised): 12 s on 4 vCPUs (AMD EPYC).", "r²SCAN single point (9 atoms, 378 k-points): 7 s on 16 vCPUs (AMD EPYC).", "r²SCAN relaxation (9 atoms, 96 k-points, 5 steps): 7 s on 16 vCPUs (AMD EPYC).", "r²SCAN single point with band energies (9 atoms, 96 k-points, bands at 245 k-points): 5 s on 16 vCPUs (AMD EPYC).", "r²SCAN single point with band energies (9 atoms, 96 k-points, bands at 37 k-points): 6 s on 4 vCPUs (AMD EPYC).", "Together these used 7.0 vCPU-minutes."]}}